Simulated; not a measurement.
{"formula": "La6MgCo2", "space_group": "Immm", "property": "electric field gradients and quadrupole couplings", "method": {"name": "r²SCAN", "program": "dft", "known_error": "In our tests on 74 crystals, 83 quadrupole couplings of various elements lay typically 10% from the measured ones, and within 25% four times in five, though small ones can be far off."}, "notes": ["The gradients are for atoms at rest. Vzz is the tensor's principal value of largest size. A coupling is the size of eQVzz/h, for the isotope's tabulated quadrupole moment Q (Stone, IAEA, INDC(NDS)-0833, 2021). A site's number counts its element's sites in the structure's order.", "The remaining notes are on the crystal's structure and ground state.", "r²SCAN puts the magnetic metals Cr, Fe and Co too low in energy beside many of their compounds, so one that has been made can seem unstable, most of all where that element is among its competing phases."], "caution": "Some of these results are doubtful; see the notes after them.", "structure": {"cell": {"a": 9.499, "b": 10.555, "c": 10.572}, "sites": [["La", "8l", 0, 0.2069, 0.2211], ["La", "8m", 0.3183, 0, 0.3282], ["La", "8n", 0.3014, 0.1723, 0], ["Mg", "2a", 0, 0, 0], ["Mg", "2c", 0.5, 0.5, 0], ["Co", "4g", 0, 0.2725, 0], ["Co", "4j", 0.5, 0, 0.1501]], "relaxed_in": "r²SCAN", "starting_structure": "a calculated one from the Alexandria database"}, "values": {"sites": {"La1": {"Vzz_1e21_V_per_m2": -10.7, "asymmetry": 0.4, "isotope": "139La", "quadrupole_coupling_size_MHz": 53.3, "highest_NQR_line_MHz": 11.2}, "La2": {"Vzz_1e21_V_per_m2": 9.01, "asymmetry": 0.11, "isotope": "139La", "quadrupole_coupling_size_MHz": 44.9, "highest_NQR_line_MHz": 9.6}, "La3": {"Vzz_1e21_V_per_m2": -8.61, "asymmetry": 0.19, "isotope": "139La", "quadrupole_coupling_size_MHz": 42.9, "highest_NQR_line_MHz": 9.16}, "Mg1": {"Vzz_1e21_V_per_m2": 1.55, "asymmetry": 1.0, "isotope": "25Mg", "quadrupole_coupling_size_MHz": 7.45, "highest_NQR_line_MHz": 1.97}, "Mg2": {"Vzz_1e21_V_per_m2": 0.57, "asymmetry": 0.78, "isotope": "25Mg", "quadrupole_coupling_size_MHz": 2.74, "highest_NQR_line_MHz": 0.75}, "Co1": {"Vzz_1e21_V_per_m2": 13.1, "asymmetry": 0.17, "Vzz_axis": "along c", "isotope": "59Co", "quadrupole_coupling_size_MHz": 133, "highest_NQR_line_MHz": 28.4}, "Co2": {"Vzz_1e21_V_per_m2": -7.2, "asymmetry": 0.25, "Vzz_axis": "along b", "isotope": "59Co", "quadrupole_coupling_size_MHz": 73.1, "highest_NQR_line_MHz": 15.6}}}, "ground_state": {"method": "r²SCAN", "program": "dft", "energy_above_hull_meV_per_atom": 31, "magnetic_order": "none"}, "notes_on_the_results": {"notes": ["By Löwdin's projections, Co1's d orbitals hold 7.97 electrons, and dxy + dx²−y² − (dxz + dyz)/2 − dz² is +0.09, with z along the axis of Vzz; Co2's d orbitals hold 7.97 electrons, and dxy + dx²−y² − (dxz + dyz)/2 − dz² is −0.05, with z along the axis of Vzz. These counts move charge from anions to cations, so they compare only between sites with like neighbours, and to about 0.03 electron. A positive imbalance makes Vzz more positive, but uneven p orbitals, which aren't counted, often outweigh it.", "At La1, La2, La3, Mg1 and Mg2, a coarser mesh of k-points may change the gradient by up to a quarter, or by 0.04 × 10²¹ V/m² where it is small.", "Where the asymmetry is near 1, Vzz's sign and axis say little."]}, "run_times": {"this_property": ["r²SCAN single point with electric field gradients, 2 runs (18 atoms): 29 s (192 k-points) and 44 s (360 k-points) on 16 vCPUs (AMD EPYC).", "r²SCAN single point (18 atoms, 192 k-points): 39 s on 16 vCPUs (AMD EPYC).", "Together these used 30 vCPU-minutes."]}}